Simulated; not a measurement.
{"series": "desorption of a radical, as the crystal changes (reaction: NH₂* → NH₂(g); face: (001)-2×1; cover of the other sites: H; other atom's group: H)", "what_changes": "the crystal", "about": "These values are gathered from the members' own records, and the series may have further members that aren't given here. A pair of members is compared in the methods that have both. The methods disagree on it if two put it in opposite orders, each by more than any stated margin, and it's otherwise too close to tell if one is within that margin. Signs are counted likewise. A percentage is null where the mean size is within the margin. Agreement between methods doesn't show that they're right.", "quantities": [{"quantity": "the desorption energy, in eV", "methods_and_checks": ["Plane-wave PAW DFT on slabs in the DFT code, with no zero-point terms. A learned potential proposed the structures, r²SCAN+rVV10 converged them, and any other method is a single point on those. Too few measurements were found to check this sort of step. Against the measured barrier to methyl's desorption from GaAs(001), whose face and coverage needn't be ours, r²SCAN+rVV10 was 0.37 eV too low (19% of its size). On the same structures the error was 0.26 eV (13%) in HSE06-D3(BJ), 0.36 eV (18%) in rev-vdW-DF2, 0.74 eV (38%) in RPBE. RPBE has no dispersion term, so can put a state that dispersion binds, as it does a large adsorbed molecule, far too high. The methods' agreement is therefore also counted without it."], "members": [{"member": "3C-SiC, at a surface Si atom", "r²SCAN+rVV10": 4.13, "HSE06-D3(BJ)": 4.31, "rev-vdW-DF2": 4.19, "RPBE": 3.61, "ωB97M-V": 4.5}, {"member": "diamond, at a surface C atom", "r²SCAN+rVV10": 3.89, "HSE06-D3(BJ)": 4.08, "rev-vdW-DF2": 4.15, "RPBE": 3.42, "ωB97M-V": 4.3}], "agreement": {"margin": 0.03, "all methods but RPBE": {"on_each_member's_sign": {"agree": 2, "disagree": 0}, "on_each_pair's_order": {"agree": 1, "disagree": 0}}, "all methods": {"on_each_member's_sign": {"agree": 2, "disagree": 0}, "on_each_pair's_order": {"agree": 1, "disagree": 0}}, "HSE06-D3(BJ) against r²SCAN+rVV10": {"on_each_member's_sign": {"agree": 2, "disagree": 0}, "on_each_pair's_order": {"agree": 1, "disagree": 0}, "mean_difference": 0.185, "mean_absolute_difference_as_percent_of_the_mean_size": 4.6, "mean_absolute_difference_in_changes_between_members_as_percent_of_their_mean_size": 4.2}, "rev-vdW-DF2 against r²SCAN+rVV10": {"on_each_member's_sign": {"agree": 2, "disagree": 0}, "on_each_pair's_order": {"agree": 1, "disagree": 0}, "mean_difference": 0.16, "mean_absolute_difference_as_percent_of_the_mean_size": 4.0, "mean_absolute_difference_in_changes_between_members_as_percent_of_their_mean_size": 83.3}, "ωB97M-V against r²SCAN+rVV10": {"on_each_member's_sign": {"agree": 2, "disagree": 0}, "on_each_pair's_order": {"agree": 1, "disagree": 0}, "mean_difference": 0.39, "mean_absolute_difference_as_percent_of_the_mean_size": 9.7, "mean_absolute_difference_in_changes_between_members_as_percent_of_their_mean_size": 16.7}, "RPBE against r²SCAN+rVV10": {"on_each_member's_sign": {"agree": 2, "disagree": 0}, "on_each_pair's_order": {"agree": 1, "disagree": 0}, "mean_difference": -0.495, "mean_absolute_difference_as_percent_of_the_mean_size": 12.3, "mean_absolute_difference_in_changes_between_members_as_percent_of_their_mean_size": 20.8}}}]}